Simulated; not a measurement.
{"formula": "Ba2NiRhSi2", "space_group": "P-4m2", "property": "relaxed structure and formation energy", "method": {"name": "r²SCAN+rVV10", "program": "dft", "known_error": "On layered crystals in our tests, it missed measured formation enthalpies by 0.08 eV per atom and volumes by 1.9% on average. Its competing phases and elements may have used any of our builds. Put on one zero, their energies agreed within 0.13 meV per atom in nine of ten, but about one magnetic run in fifty ended in another state."}, "notes": ["A learned potential took the relaxation's first steps, and DFT finished it. No distortion of lower symmetry was looked for, except any that an order of spins or orbitals brings, so the crystal may be unstable against one.", "The hull is built from a list of measured and predicted phases of these elements, in the same method. Most of those were relaxed by a learned potential and then loosely by DFT, which in a few left the potential's cell as it was.", "In our tests the cohesive energies of 22 transition metals missed by 0.4 eV per atom on average, and a compound carries its elements' errors in proportion.", "The states at the Fermi level are averaged over about 0.1 eV.", "The formation energy is relative to bcc Ba, ferromagnetic fcc Ni, fcc Rh and diamond Si.", "Our list of phases has no other structure of this formula, so none was compared."], "caution": "Some of these results are doubtful; see the notes after them.", "values": {"formation_energy_eV_per_atom": -0.648, "energy_above_hull_meV_per_atom": 39, "cohesive_energy_eV_per_atom": 4.78, "band_gap_eV": 0.0, "states_at_fermi_level_per_eV_per_atom": 0.47, "unenhanced_sommerfeld_coefficient_mJ_per_K2_per_mol_of_atoms": 1.11, "density_g_per_cm3": 5.07, "volume_Å3_per_atom": 26.87, "magnetic_order": "antiferromagnetic", "kind_of_order_is_decided_in_this_method": false, "net_moment_μB_per_formula_unit": 0.0, "dimensions_of_bonding": 2, "is_polar": false, "nearest_neighbours_Å": {"Ni–Si": 2.33, "Rh–Si": 2.33, "Ba–Si": 3.33}, "neighbours": {"Ba": "4 Si at 3.33 Å, 2 Ni at 3.58 Å, 2 Rh at 3.58 Å and 4 Ba at 3.99 Å", "Ni": "4 Si at 2.33 Å, 4 Rh at 2.82 Å and 4 Ba at 3.58 Å", "Rh": "4 Si at 2.33 Å, 4 Ni at 2.82 Å and 4 Ba at 3.58 Å", "Si": "2 Ni at 2.33 Å, 2 Rh at 2.33 Å and 4 Ba at 3.33 Å"}, "shortest_distances_of_other_pairs_Å": {"Si–Si": 3.72, "Ni–Ni": 3.99, "Rh–Rh": 3.99}, "lowest_mixture_of_other_formulas": [{"formula": "BaNiSi", "space_group": "Cmce", "share_of_atoms": 0.5, "formation_energy_eV_per_atom": -0.533, "structure_is_by_analogy": true}, {"formula": "BaRhSi", "space_group": "P4/nmm", "share_of_atoms": 0.5, "formation_energy_eV_per_atom": -0.84, "structure_is_from": "OQMD"}], "energy_above_that_mixture_meV_per_atom": 39}, "structure": {"cell": {"a": 3.988, "c": 10.137}, "sites": [["Ba", "2g", 0, 0.5, 0.2937], ["Ni", "1a", 0, 0, 0], ["Rh", "1b", 0.5, 0.5, 0], ["Si", "2g", 0, 0.5, 0.8805]], "relaxed_in": "r²SCAN+rVV10", "before_relaxation": {"source": "a calculated one from the Open Quantum Materials Database", "space_group": "P-4m2", "cell": {"a": 4.033, "c": 10.048}, "sites": [["Ba", "2g", 0, 0.5, 0.2946], ["Ni", "1a", 0, 0, 0], ["Rh", "1b", 0.5, 0.5, 0], ["Si", "2g", 0, 0.5, 0.8785]]}}, "notes_on_the_results": {"notes": ["The strongest bonds, judged by their lengths, form layers, and the shortest contact between those is Ba–Ba at 5.04 Å.", "The magnetic order is undecided, since the lowest states are too close to rank with confidence. DFT often gives a metal weak moments that the real one lacks, so this one's may not be real."]}, "run_times": {"relaxation_and_ground_state": ["The learned potential PET-OMat, first guess at the structure, which DFT may not use (6 atoms): 12 s on 4 vCPUs (AMD EPYC).", "r²SCAN+rVV10 single point, 5 runs (6 atoms): from 12 s (294 k-points, light settings) to 28 s (64 k-points, spin-polarised) on 4 vCPUs (AMD EPYC), summing to 93 s.", "r²SCAN+rVV10 single point, 5 runs (12 atoms, spin-polarised, light settings): from 11 s (147 k-points) to 21 s (150 k-points) on 16 vCPUs (AMD EPYC), summing to 83 s.", "r²SCAN+rVV10 relaxation, 5 runs (spin-polarised): from 23 s (6 atoms, 256 k-points, 6 steps) to 83 s (12 atoms, 392 k-points, 3 steps) on 16 vCPUs (AMD EPYC), summing to 3.8 min.", "r²SCAN+rVV10 single point with band energies (12 atoms, 392 k-points, bands at 96 k-points, spin-polarised): 48 s on 16 vCPUs (AMD EPYC).", "Together these used 1.7 vCPU-hours."]}}